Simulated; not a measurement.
{"property": "hyperfine couplings of a paramagnetic defect, as ESR and ENDOR would see them", "host": "orthorhombic Si₂N₂O", "formula": "Si2N2O", "defect": "Sc on a site of Si", "symbol": "Sc_Si", "charge": 1, "spin_S": "1", "method": "Every coupling is calculated by DFT, and not measured, in the plane-wave PAW program VASP 6.6.1 (a patched build), with the tensors as in Szász, Hornos, Marsman and Gali (Phys. Rev. B 88, 075202). Each is under its method's name: the screened hybrid HSE06; DD-PBE0, an unscreened hybrid with a share of 1/ε∞ = 0.311 of exact exchange (with ε∞ from r²SCAN in our DFT code); the meta-GGA r²SCAN; or the GGA PBEsol. With less exact exchange a trapped carrier tends to spread further. The cell has 160 sites, on r²SCAN's lattice from our DFT code, with the Γ point alone, a cutoff of 400 eV and the PAW files N, O, Sc_sv and Si_GW. The starting structure and the spin came from an earlier search over sites, shapes and spins, in r²SCAN and HSE06 in our DFT code. HSE06 relaxed it at that spin, aiming at forces under 0.05 eV/Å. Each method was then made self-consistent at that one structure and spin, from HSE06's orbitals. The contact term includes VASP's perturbative term for the core's polarisation at N, O and Sc, which VASP finds with a GGA's potential in every method. It leaves out the frozen core's polarisation at Si. No zero-field splitting is given, since this method can't give one for spins on heavier atoms or on separate anions. The calculation is scalar-relativistic, with no spin–orbit coupling, and so has no g shift and no orbital term. It has no vibrations either. Nuclear spins, moments and abundances are from EasySpin's table, after Stone (IAEA INDC(NDS)-0658 and 0650).", "lab_check": "For nuclei other than transition-metal guests' own, the method passed its check against 73 measured couplings of 45 centres: HSE06's median error in a coupling's size was 7%, with 65 within 30%. DD-PBE0's was 7%, r²SCAN's 10% and PBEsol's 19%. HSE06's median error in 16 measured quadrupole couplings' sizes was 8%, and 58 of 71 centres had the point group of their source's model. Signs weren't checked, and many of the measured values were read from abstracts or from others' tables. Another 8 measured centres have no finished calculation.", "known_error": "In tests in HSE06 on a few centres, the largest coupling of the atom with the most spin changed by up to 7% in a cell twice as large (5 centres, in SiC, AlN, Si₃N₄ and HfO₂), by up to 3% with a higher cutoff and finer grids (9 centres), and by under 1% when relaxed further (10). In the first two of those tests, weaker couplings changed by up to 11% and 6%. All of those were at the Γ point. For five more centres in smaller cells of InGaZnO₄, In₂O₃ and ZnO, three of them at a mean-value point, the higher cutoff and finer grids changed none by over 4%. In narrower gaps the spin reaches further, and the errors are larger: for Se⁺ in Si, in PBEsol, 512 sites on a mesh changed the nearest Si's coupling by about 20%, and a weaker one by over a factor of two. Each PAW file was tested on a few small radicals or free ions, against all-electron X2C in PySCF in the same functional, with the coupling's operator by our own code. Each isotope below has VASP's error in a for the worst test with s-like spin, and for the worst with pure p or d spin, whose a comes from polarisation alone, where there was such a test. Those errors are percentages of the all-electron HSE06 value, and a positive one lies on the side away from zero. With p or d spin, much of r²SCAN's and PBEsol's difference from HSE06 in a is this error in the core's treatment, so b and the atoms' spins compare the functionals more fairly. The field gradients weren't tested in that way. Quadrupole couplings of B, Zn, Ga, Ge and In may be somewhat off. Searching 47 defects again, with three times the random moves, found a state that was over 0.1 eV lower at 5 of their 154 stable charges (3%), all in oxides.", "definitions": "Couplings are for H = S·A·I, with the state's whole spin S, and include the sign of the isotope's magnetic moment. The isotropic part a is the contact term. The axial part b is half of the dipolar principal value of largest size, so an axial tensor has a + 2b along its axis and a − b across it. At g = 2, 28.0 MHz splits a line by 1 mT. Vzz is the electric field gradient's principal value of largest size, and η is |Vxx − Vyy|/|Vzz|. In the methods other than HSE06, b and Vzz are from the principal values whose axes lie nearest to HSE06's. An atom's spin is the net spin, in electrons, of all the space that is nearer to it than to any other atom, so a vacancy's is shared among its neighbours. The parts by angular momentum are those within its PAW sphere, which misses much of a diffuse orbital and can take in some of a neighbour's. Places are in Å from the defect's middle. They and the axes are in the Cartesian frame of the primitive cell below. A small v is a vacancy.", "structure_in_HSE06": {"in_words": "One Sc lies 0.40 Å from a 4-fold site of Si, with 1 O at 1.85 Å and 4 N at 1.97 to 2.87 Å.", "atoms_as_element_x_y_z_spin": ["Sc 0.00 0.00 0.00 -0.01", "O 1.75 0.21 0.56 0.01", "N -1.42 1.02 0.91 0.05", "N -0.76 -0.58 -1.85 0.76", "N -0.62 -1.90 0.83 0.81"]}, "spin_on_all_atoms_by_element": {"HSE06": {"N": 1.88, "O": 0.14, "Sc": -0.01, "Si": -0.01}, "DD-PBE0": {"N": 1.89, "O": 0.12, "Sc": -0.01, "Si": 0.0}, "r²SCAN": {"N": 1.86, "O": 0.18, "Sc": -0.01, "Si": -0.02}, "PBEsol": {"N": 1.76, "O": 0.25, "Sc": -0.01, "Si": 0.01}}, "isotopes": {"⁴⁵Sc": {"I": "7/2", "γ/2π_MHz/T": 10.359, "Q_barn": -0.22, "natural_abundance_percent": 100.0, "tests_on_radicals": {"with pure d spin": {"all_electron_a_in_HSE06_MHz": -230, "VASP's_error_percent": {"HSE06": 3, "r²SCAN": -24, "PBEsol": 4}}, "with s-like spin": {"all_electron_a_in_HSE06_MHz": 1569, "VASP's_error_percent": {"HSE06": -4, "r²SCAN": 1, "PBEsol": -4}}, "VASP's_error_in_b_in_HSE06_percent": 13}}, "¹⁴N": {"I": "1", "γ/2π_MHz/T": 3.078, "Q_barn": 0.02044, "natural_abundance_percent": 99.632, "tests_on_radicals": {"with s-like spin": {"all_electron_a_in_HSE06_MHz": 127, "VASP's_error_percent": {"HSE06": 2, "r²SCAN": 13, "PBEsol": 5}}, "with pure p spin": {"all_electron_a_in_HSE06_MHz": 26.2, "VASP's_error_percent": {"HSE06": 6, "r²SCAN": 67, "PBEsol": 22}}, "VASP's_error_in_b_in_HSE06_percent": 3}}, "²⁹Si": {"I": "1/2", "γ/2π_MHz/T": -8.465, "natural_abundance_percent": 4.6832, "tests_on_radicals": {"with s-like spin": {"all_electron_a_in_HSE06_MHz": -416, "VASP's_error_percent": {"HSE06": 1, "r²SCAN": -5, "PBEsol": 2}}, "with pure p spin": {"all_electron_a_in_HSE06_MHz": -145, "VASP's_error_percent": {"HSE06": 3, "r²SCAN": -15, "PBEsol": 8}}, "VASP's_error_in_b_in_HSE06_percent": -1}}, "¹⁷O": {"I": "5/2", "γ/2π_MHz/T": -5.774, "Q_barn": -0.0256, "natural_abundance_percent": 0.038, "tests_on_radicals": {"with s-like spin": {"all_electron_a_in_HSE06_MHz": -275, "VASP's_error_percent": {"HSE06": 3, "r²SCAN": 15, "PBEsol": 6}}, "with pure p spin": {"all_electron_a_in_HSE06_MHz": -58.8, "VASP's_error_percent": {"HSE06": 5, "r²SCAN": 69, "PBEsol": 19}}, "VASP's_error_in_b_in_HSE06_percent": 2}}}, "about_the_shells": "No symmetry was imposed on the runs. The approximate point group has those of the crystal's operations that keep the nearby atoms within 0.07 Å (0.2 Å in a flexible network, if its bonds match), and the main spins and their couplings within 15%, in HSE06 or on a mesh if one was run. Spins and tensors are averaged over it, since the supercell and its k-point often have less symmetry than the defect. Where they split like nuclei by more than that, the group found is too low. A shell is the nuclei of one element that lie about as far from the defect's middle and whose principal values match within about 5% of the largest, by symmetry or by chance. Its values are their mean, and its place, neighbours and axis are those of one of them. Only the defect's own atoms, those with the most spin and the most strongly coupled are given, and none that lies nearly as close to the defect's image in the next cell. The values are for one frozen structure, whose spin can be gathered on fewer atoms than ESR finds. A real centre that hops or tunnels between like distortions shows their average, and one on another of the host's sites may differ.", "approximate_point_group": "C1", "shells": [{"nucleus": "⁴⁵Sc", "count": 1, "role": "the defect's own", "place_Å": "0.00 0.00 0.00", "from_the_nearest_atom_with_the_most_spin_Å": 2.17, "neighbours": "1 O at 1.85 Å and 4 N at 1.97 to 2.87 Å", "spin_on_each_atom": {"HSE06": -0.009, "DD-PBE0": -0.008, "r²SCAN": -0.015, "PBEsol": -0.006}, "spin_in_its_sphere_in_HSE06": {"s": -0.003, "p": -0.003, "d": -0.014}, "isotropic_a_MHz": {"HSE06": -16.2, "DD-PBE0": -17.9, "r²SCAN": -16.2, "PBEsol": -5.6}, "core's_part_of_a_in_HSE06_MHz": 1.17, "axial_b_MHz": {"HSE06": 1.09, "DD-PBE0": 1.22, "r²SCAN": 0.79, "PBEsol": 0.16}, "principal_values_in_HSE06_MHz": [-17.5, -17.1, -14.0], "axis_of_b_in_HSE06": "-0.66 0.11 0.74", "quadrupole_coupling_eQVzz/h_MHz": {"HSE06": 50.3, "DD-PBE0": 50.4, "r²SCAN": 51.0, "PBEsol": 49.6}, "η_in_HSE06": 0.91}, {"nucleus": "¹⁴N", "count": 1, "role": "the one with the most spin in HSE06", "place_Å": "-0.62 -1.90 0.83", "neighbours": "2 Si at 1.75 to 1.76 Å and 1 Sc at 2.17 Å", "spin_on_each_atom": {"HSE06": 0.805, "DD-PBE0": 0.839, "r²SCAN": 0.72, "PBEsol": 0.555}, "spin_in_its_sphere_in_HSE06": {"s": 0.019, "p": 0.512}, "isotropic_a_MHz": {"HSE06": 12.7, "DD-PBE0": 13.6, "r²SCAN": 21.9, "PBEsol": 6.66}, "core's_part_of_a_in_HSE06_MHz": -18.5, "axial_b_MHz": {"HSE06": 18.4, "DD-PBE0": 19.1, "r²SCAN": 16.8, "PBEsol": 12.3}, "principal_values_in_HSE06_MHz": [49.5, -6.22, -5.33], "axis_of_b_in_HSE06": "0.84 -0.50 -0.19", "quadrupole_coupling_eQVzz/h_MHz": {"HSE06": 4.89, "DD-PBE0": 5.14, "r²SCAN": 4.24, "PBEsol": 2.81}, "η_in_HSE06": 0.46}, {"nucleus": "¹⁴N", "count": 1, "place_Å": "-0.76 -0.58 -1.85", "from_the_nearest_atom_with_the_most_spin_Å": 3.0, "neighbours": "2 Si at 1.73 Å and 1 Sc at 2.08 Å", "spin_on_each_atom": {"HSE06": 0.757, "DD-PBE0": 0.799, "r²SCAN": 0.626, "PBEsol": 0.45}, "spin_in_its_sphere_in_HSE06": {"s": 0.017, "p": 0.479}, "isotropic_a_MHz": {"HSE06": 10.8, "DD-PBE0": 11.7, "r²SCAN": 17.7, "PBEsol": 4.68}, "core's_part_of_a_in_HSE06_MHz": -17.2, "axial_b_MHz": {"HSE06": 17.5, "DD-PBE0": 18.4, "r²SCAN": 14.8, "PBEsol": 10.2}, "principal_values_in_HSE06_MHz": [45.9, -6.89, -6.5], "axis_of_b_in_HSE06": "0.82 0.43 -0.36", "quadrupole_coupling_eQVzz/h_MHz": {"HSE06": 5.36, "DD-PBE0": 5.68, "r²SCAN": 4.36, "PBEsol": 2.85}, "η_in_HSE06": 0.54}, {"nucleus": "²⁹Si", "count": 1, "place_Å": "-1.53 -3.16 0.03", "from_the_nearest_atom_with_the_most_spin_Å": 1.75, "neighbours": "1 O at 1.61 Å and 3 N at 1.71 to 1.75 Å", "spin_on_each_atom": {"HSE06": -0.005, "DD-PBE0": -0.004, "r²SCAN": -0.008, "PBEsol": -0.002}, "spin_in_its_sphere_in_HSE06": {"s": -0.003, "p": -0.009, "d": 0.002}, "isotropic_a_MHz": {"HSE06": 14.1, "DD-PBE0": 14.5, "r²SCAN": 14.3, "PBEsol": 10.6}, "axial_b_MHz": {"HSE06": -0.19, "DD-PBE0": -0.2, "r²SCAN": -0.22, "PBEsol": -0.07}, "principal_values_in_HSE06_MHz": [14.4, 14.2, 13.7], "axis_of_b_in_HSE06": "-0.28 -0.62 0.73"}, {"nucleus": "²⁹Si", "count": 1, "place_Å": "-0.20 -2.09 -2.49", "from_the_nearest_atom_with_the_most_spin_Å": 3.36, "neighbours": "1 O at 1.61 Å and 3 N at 1.70 to 1.73 Å", "spin_on_each_atom": {"HSE06": -0.003, "DD-PBE0": -0.003, "r²SCAN": -0.005, "PBEsol": 0.0}, "spin_in_its_sphere_in_HSE06": {"s": -0.003, "p": -0.009, "d": 0.003}, "isotropic_a_MHz": {"HSE06": 13.7, "DD-PBE0": 14.4, "r²SCAN": 12.6, "PBEsol": 8.53}, "axial_b_MHz": {"HSE06": 0.25, "DD-PBE0": 0.24, "r²SCAN": 0.21, "PBEsol": 0.11}, "principal_values_in_HSE06_MHz": [14.2, 13.6, 13.3], "axis_of_b_in_HSE06": "0.91 0.42 -0.06"}, {"nucleus": "²⁹Si", "count": 1, "place_Å": "-1.61 0.79 -2.47", "from_the_nearest_atom_with_the_most_spin_Å": 4.38, "neighbours": "1 O at 1.59 Å and 3 N at 1.70 to 1.73 Å", "spin_on_each_atom": {"HSE06": -0.005, "DD-PBE0": -0.004, "r²SCAN": -0.009, "PBEsol": -0.003}, "spin_in_its_sphere_in_HSE06": {"s": -0.003, "p": -0.009, "d": 0.001}, "isotropic_a_MHz": {"HSE06": 13.2, "DD-PBE0": 13.7, "r²SCAN": 12.6, "PBEsol": 9.05}, "axial_b_MHz": {"HSE06": -0.18, "DD-PBE0": -0.19, "r²SCAN": -0.13, "PBEsol": -0.13}, "principal_values_in_HSE06_MHz": [13.5, 13.2, 12.8]}, {"nucleus": "²⁹Si", "count": 1, "place_Å": "-0.23 -1.99 2.55", "from_the_nearest_atom_with_the_most_spin_Å": 1.76, "neighbours": "1 O at 1.61 Å and 3 N at 1.71 to 1.76 Å", "spin_on_each_atom": {"HSE06": 0.0, "DD-PBE0": 0.0, "r²SCAN": -0.003, "PBEsol": 0.002}, "spin_in_its_sphere_in_HSE06": {"s": -0.003, "p": -0.008, "d": 0.004}, "isotropic_a_MHz": {"HSE06": 12.3, "DD-PBE0": 13.1, "r²SCAN": 11.4, "PBEsol": 7.15}, "axial_b_MHz": {"HSE06": -0.2, "DD-PBE0": -0.17, "r²SCAN": -0.15, "PBEsol": -0.23}, "principal_values_in_HSE06_MHz": [12.6, 12.4, 11.9], "axis_of_b_in_HSE06": "0.36 -0.02 0.93"}, {"nucleus": "¹⁷O", "count": 1, "place_Å": "-3.06 -2.75 0.29", "from_the_nearest_atom_with_the_most_spin_Å": 2.64, "neighbours": "2 Si at 1.61 to 1.64 Å", "spin_on_each_atom": {"HSE06": 0.025, "DD-PBE0": 0.023, "r²SCAN": 0.028, "PBEsol": 0.03}, "spin_in_its_sphere_in_HSE06": {"s": 0.002, "p": 0.023}, "isotropic_a_MHz": {"HSE06": -6.11, "DD-PBE0": -6.58, "r²SCAN": -6.13, "PBEsol": -4.25}, "core's_part_of_a_in_HSE06_MHz": 1.82, "axial_b_MHz": {"HSE06": -2.39, "DD-PBE0": -2.25, "r²SCAN": -2.63, "PBEsol": -2.46}, "principal_values_in_HSE06_MHz": [-10.9, -3.81, -3.62], "axis_of_b_in_HSE06": "0.54 0.74 0.40", "quadrupole_coupling_eQVzz/h_MHz": {"HSE06": -5.22, "DD-PBE0": -5.29, "r²SCAN": -4.88, "PBEsol": -4.74}, "η_in_HSE06": 0.21}], "agreement_between_methods": {"about": "Each is against HSE06. The overlap is 1 − Σ|s − s′|/Σ(|s| + |s′|) over all atoms, and is 1 where their spins are the same. The counts and the mean are over the shells above that have a principal value of 5 MHz or more in HSE06, and the mean is of the changes' sizes, in the principal value whose axis lies nearest to that of HSE06's largest.", "DD-PBE0": {"overlap_of_the_atoms'_spins": 0.96, "shells_with_the_same_sign_of_a": "8 of 8", "same_strongest_shell": true, "mean_change_in_the_largest_principal_value_percent": 5}, "r²SCAN": {"overlap_of_the_atoms'_spins": 0.88, "shells_with_the_same_sign_of_a": "8 of 8", "same_strongest_shell": true, "mean_change_in_the_largest_principal_value_percent": 6}, "PBEsol": {"overlap_of_the_atoms'_spins": 0.72, "shells_with_the_same_sign_of_a": "8 of 8", "same_strongest_shell": true, "mean_change_in_the_largest_principal_value_percent": 38}}, "host_crystal": {"space_group": "Cmc2_1", "primitive_cell_Å": ["0.0000 0.0000 4.8559", "4.4423 2.7505 0.0000", "-4.4423 2.7505 0.0000"], "supercell_matrix": [[-2, 2, 1], [-2, -2, -1], [0, -2, 1]], "nearest_image_Å": 13.5}, "run_times": ["a rough start in PBEsol or PBEsol+U, an HSE06 relaxation, and the couplings in HSE06 and then in the three other methods, in VASP (160 atoms): 3,713 s on 16 vCPUs (Intel Xeon)."]}